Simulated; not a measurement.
{"fragment": "CH3I", "formula": "CH3I", "face": "NiSi(010)", "about": "Part of a network of reactions for the thermal atomic layer deposition of NiSi on itself. The slab was cut from the crystal at rev-vdW-DF2's lattice (a = 5.156, b = 3.364, c = 5.600 Å), and is 6.7 Å thick, with its lowest 40% of atoms held and Ni and Si outermost. In rev-vdW-DF2 its surface energy is 16% above that of the lowest face that was tried, (111), at chemical potentials midway between those of the film's equilibria with its two neighbouring solids. In rev-vdW-DF2's tests of this slab with Cl, CO and an adatom, a finer k-mesh than the energies' moved an energy of adsorption by up to 0.01 eV (0.9%), a wider cell (where the site was the same) by 0.05 eV (3.9%), and more held layers by 0.03 eV (2.3%), where the percentages are of those energies' mean size. Large adsorbates in the wide cell also shift the top atoms sideways, by up to 0.5 Å, which those tests don't cover. ", "method": "Plane-wave PAW DFT. rev-vdW-DF2 made the structures and vibrations, from starts that learned potentials proposed, and r²SCAN+rVV10, optB88-vdW and RPBE are single points on those structures. optB88-vdW is close kin to rev-vdW-DF2, so their agreement shows little, and RPBE has no dispersion, so it binds large fragments too weakly. A star marks what is adsorbed. Each fragment is alone in its cell on a clean face, where a film that grows is crowded and rough. Energies are electronic, with no zero-point energy unless they say so. The slab is Ni40Si40, with its lowest 32 atoms held, in a cell of 1.16 nm² by 25 Å, with a dipole correction. Its k-mesh is 2×2 shifted for structures and 3×3 shifted for energies, which are extrapolated from a Gaussian smearing of 0.2 eV. Each energy had a search for lower electronic states. rev-vdW-DF2's also tested for a magnet, and the other methods have spin only where it found one. Free molecules and solids were relaxed in rev-vdW-DF2 too, in cells and meshes of their own, and each method has one cutoff for them and the slab. Atoms count as bonded within 1.22 times the sum of their covalent radii plus 0.1 Å, and hollows of different stacking aren't told apart. Wavenumbers are with the slab held still, so by the reduced mass the stretch of a bond to one of its atoms is too low, by up to about half where that atom is much the lighter.", "search": "The learned potential PET-MAD relaxed 40 starts, which were made by docking it at random sites. It then tried 16 changes to the lowest. Another learned potential relaxed 96 more starts. DFT relaxed 5 of the proposed structures.", "known_errors": ["Against 9 binding energies of H, O and small molecules on Ru, Rh and Ir, derived from measurements, the mean absolute error was 0.33 eV (29% of the mean size) in rev-vdW-DF2, 0.49 (43%) in r²SCAN+rVV10, 0.33 (29%) in optB88-vdW and 0.29 (25%) in RPBE. In rev-vdW-DF2, all of them were too strong. RPBE's error is mostly that of NH₃ and two alkanes, which it binds too weakly or not at all. In rev-vdW-DF2, 7 differences between them of over 0.2 eV (0.61 on average) were 25% off, and 100% had the right sign. So rev-vdW-DF2 missed our pass mark (0.2 eV and 25%, with differences under 50% off and 85% right in sign). Trends between faces are barely tested. No measured case had a halogen, a precursor or a large ligand, or was on Mo or a compound.", "A random 75 early fragments were searched again, about three times as hard and from another seed. In rev-vdW-DF2 that found a state over 0.1 eV lower (3% of a mean formation energy) in 6 of them, by at most 0.8 eV. The larger ones among them had had about 50 to 65 starts on PET-MAD, where later ones have 112."], "adsorption_energy_eV": {"reaction": "CH3I(g) → CH3I*", "rev-vdW-DF2": -0.67, "r²SCAN+rVV10": -0.73, "optB88-vdW": -0.68, "RPBE": -0.02, "range": "0.71 eV, 135% of their mean size (0.06 eV without RPBE)", "signs": "too near zero to tell"}, "formation_energy_eV": {"reaction": "CH4(g) + HI(g) → CH3I* + H2(g)", "rev-vdW-DF2": -0.01, "r²SCAN+rVV10": 0.0, "optB88-vdW": -0.05, "RPBE": 0.71, "range": "0.76 eV, 395% of their mean size (0.05 eV without RPBE)", "signs": "differ, but only by RPBE's"}, "desorption": {"about": "Whole, by detailed balance with an ideal gas, assuming that every collision sticks with no barrier, on 15 sites a nm². It may react sooner. The adsorbate's atoms vibrate harmonically on a rigid slab, with imaginary modes and those under 50 cm⁻¹ raised to that, which understates the entropy of what is loosely bound.", "°C": [200, 300, 400], "rev-vdW-DF2_zero_point_change_on_adsorbing_eV": 0.01, "free_energy_of_adsorption_at_10_Pa_eV": {"rev-vdW-DF2": [0.44, 0.66, 0.88], "r²SCAN+rVV10": [0.38, 0.6, 0.81], "optB88-vdW": [0.43, 0.65, 0.86]}, "log10_rate_constant_per_s": {"rev-vdW-DF2": [8.6, 9.6, 10.3], "r²SCAN+rVV10": [7.9, 9.0, 9.8], "optB88-vdW": [8.4, 9.5, 10.2], "range": [0.7, 0.6, 0.5]}, "unbound_at_this_structure_or_too_weakly_bound_for_a_rate_in": ["RPBE"]}, "in_rev-vdW-DF2": {"bonded": "I to 1 Ni", "bonds_to_the_slab_Å": {"I5–Ni(s)": [2.64]}, "own_bonds_Å": {"C1–H2": 1.09, "C1–H3": 1.09, "C1–H4": 1.09, "C1–I5": 2.19}, "bader_charge_e": 0.08, "bader_charges_e": {"C1": -0.17, "H2": 0.05, "H3": 0.05, "H4": 0.06, "I5": 0.09}, "work_function_eV": {"clean": 5.01, "with_it": 4.34}, "d_band_centre_of_the_bonded_atoms_when_clean_eV": -1.77, "largest_move_of_a_slab_atom_Å": 0.19, "wavenumbers_cm-1": "27 39 51 77 93 105 456 835 841 1198 1400 1403 2975 3092 3106", "poses_and_their_eV_above_it_on_the_structures_mesh": [["I to 1 Ni", 0.0], ["I to 1 Ni", 0.05], ["I to 1 Si", 0.06]], "structure_Å": "C1 0.00 0.00 3.53; H2 -0.25 0.35 4.53; H3 -0.89 -0.30 2.97; H4 0.77 -0.78 3.53; I5 0.85 1.71 2.45; Ni(s) 1.65 0.83 0.09"}, "run_times": ["a search for a fragment's poses with the learned potential PET-MAD (85 atoms): 339 s on 16 vCPUs (Intel Xeon).", "relaxations with a learned potential, and not DFT (85 atoms): 27 s on one shared H100.", "rev-vdW-DF2 relaxation of a slab, 6 runs (80 to 85 atoms): 40 to 385 s each on 16 vCPUs (AMD EPYC, Intel Xeon).", "rev-vdW-DF2 single point on a slab, with a search for lower electronic states, 4 runs (80 to 85 atoms): 38 to 545 s each on 16 vCPUs (AMD EPYC, Intel Xeon).", "r²SCAN+rVV10 single point on a slab, with a search for lower electronic states, 2 runs (80 to 85 atoms): 125 to 477 s each on 16 vCPUs (AMD EPYC, Intel Xeon).", "optB88-vdW single point on a slab, with a search for lower electronic states, 2 runs (80 to 85 atoms): 35 to 75 s each on 16 vCPUs (AMD EPYC).", "RPBE single point on a slab, with a search for lower electronic states, 2 runs (80 to 85 atoms): 28 to 36 s each on 16 vCPUs (AMD EPYC).", "rev-vdW-DF2 force constants of an adsorbate by finite differences in the DFT code (85 atoms): 376 s on 16 vCPUs (AMD EPYC)."]}